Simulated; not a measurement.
{"formula": "LaPt2Sb2", "space_group": "P2_1/m", "property": "relaxed structure and formation energy", "method": {"name": "r²SCAN", "program": "our DFT code", "known_error": "On compounds other than oxides and halides in our tests, it missed measured formation enthalpies by 0.06 eV per atom and volumes by 1.6% on average. Its competing phases and elements may have used any of our builds. Put on one zero, their energies agreed within 0.13 meV per atom in nine of ten, but about one magnetic run in fifty ended in another state."}, "notes": ["A learned potential took the relaxation's first steps, and DFT finished it. No distortion of lower symmetry was looked for, except any that an order of spins or orbitals brings, so the crystal may be unstable against one.", "The values with spin–orbit coupling rest on a further run, with no atom moved. All the others leave it out. In our tests on six compounds, our DFT code and VASP differed by 0.01 eV per atom on average in the coupling's effect on the formation energy.", "The hull is built from a list of measured and predicted phases of these elements, in the same method. Most of those were relaxed by a learned potential and then loosely by DFT, which in a few left the potential's cell as it was.", "In our tests the cohesive energies of 22 transition metals missed by 0.4 eV per atom on average, and a compound carries its elements' errors in proportion.", "The states at the Fermi level are averaged over about 0.1 eV.", "A label such as Pt1 counts that element's sites, in the structure's order.", "The formation energy is relative to double hcp La, fcc Pt and rhombohedral Sb."], "caution": "Some of these results are doubtful; see the notes after them.", "structure": {"cell": {"a": 4.781, "b": 4.685, "c": 10.278, "beta": 91.2}, "sites": [["La", "2e", 0.2355, 0.25, 0.2397], ["Pt", "2e", 0.2517, 0.25, 0.6218], ["Pt", "2e", 0.814, 0.25, 0.0066], ["Sb", "2e", 0.3038, 0.25, 0.8764], ["Sb", "2e", 0.7485, 0.25, 0.5024]], "relaxed_in": "r²SCAN", "before_relaxation": {"source": "a guess, made by putting other elements into another crystal's structure, and relaxing or resizing it with learned potentials", "space_group": "P2_1/m", "cell": {"a": 4.806, "b": 4.684, "c": 10.207, "beta": 91.06}, "sites": [["La", "2e", 0.2384, 0.25, 0.2425], ["Pt", "2e", 0.2515, 0.25, 0.6238], ["Pt", "2e", 0.822, 0.25, 0.0092], ["Sb", "2e", 0.3118, 0.25, 0.88], ["Sb", "2e", 0.7499, 0.25, 0.5028]]}}, "values": {"formation_energy_eV_per_atom": -0.993, "energy_above_hull_meV_per_atom": 8, "cohesive_energy_eV_per_atom": 5.07, "band_gap_eV": 0.0, "states_at_fermi_level_per_eV_per_atom": 0.35, "unenhanced_sommerfeld_coefficient_mJ_per_K2_per_mol_of_atoms": 0.81, "density_g_per_cm3": 11.15, "volume_Å3_per_atom": 23.02, "magnetic_order": "none", "formation_energy_with_spin_orbit_eV_per_atom": -0.965, "band_gap_with_spin_orbit_eV": 0.0, "states_at_fermi_level_with_spin_orbit_per_eV_per_atom": 0.34, "dimensions_of_bonding": 3, "is_polar": false, "nearest_neighbours_Å": {"Pt–Sb": 2.62, "La–Pt": 3.1}, "neighbours": {"La": "8 Pt at 3.10 to 3.70 Å and 9 Sb at 3.45 to 3.75 Å", "Pt1": "5 Sb at 2.62 to 2.70 Å and 4 La (2 at 3.62 and 2 at 3.66 Å)", "Pt2": "4 Sb (2 at 2.70, 1 at 2.72 and 1 at 2.76 Å), 2 Pt at 2.95 Å and 4 La (1 at 3.10, 2 at 3.45 and 1 at 3.70 Å)", "Sb1": "5 Pt at 2.62 to 2.76 Å and 5 La (2 at 3.45, 2 at 3.66 and 1 at 3.75 Å)", "Sb2": "4 Pt (2 at 2.67, 1 at 2.68 and 1 at 2.70 Å), 4 Sb (2 at 3.34 and 2 at 3.36 Å) and 4 La (2 at 3.54, 1 at 3.60 and 1 at 3.61 Å)"}, "lowest_mixture_of_other_formulas": [{"formula": "LaPtSb", "space_group": "P6_3mc", "share_of_atoms": 0.533, "formation_energy_eV_per_atom": -1.339, "structure_is_by_analogy": true}, {"formula": "PtSb2", "space_group": "Pa-3", "share_of_atoms": 0.333, "formation_energy_eV_per_atom": -0.53, "structure_is_from": "the Materials Project"}, {"formula": "LaPt5", "space_group": "P6/mmm", "share_of_atoms": 0.133, "formation_energy_eV_per_atom": -0.83, "structure_is_from": "the Materials Project"}], "energy_above_that_mixture_meV_per_atom": 8}, "notes_on_the_results": {"notes": ["Learned potentials relaxed some other structures of this formula and put them higher, and DFT didn't calculate them, so one may still be lower. The nearest is in space group P4/nmm, and is estimated to lie about 20 meV per atom higher.", "The relaxed crystal is itself among the listed phases, one built by analogy with a form of LaPt₂Ge₂.", "No lower state came from starting with parallel spins."]}, "run_times": {"relaxation_and_ground_state": ["The learned potential PET-MAD, first guess at the structure, which DFT may not use (10 atoms): 13 s on 4 vCPUs (AMD EPYC).", "Our DFT code, r²SCAN single point, 2 runs (10 atoms): 16 s (144 k-points, light settings) and 17 s (50 k-points, spin-polarised) on 4 vCPUs (AMD EPYC).", "Our DFT code, r²SCAN single point, 3 runs (10 atoms): from 9 s (144 k-points, spin-polarised, light settings) to 15 s (384 k-points) on 16 vCPUs (AMD EPYC), summing to 33 s.", "Our DFT code, r²SCAN relaxation (10 atoms, 160 k-points, 7 steps): 20 s on 16 vCPUs (AMD EPYC).", "Our DFT code, r²SCAN single point with band energies (10 atoms, 196 k-points, bands at 283 k-points): 14 s on 16 vCPUs (AMD EPYC).", "Our DFT code, r²SCAN single point with density of states (10 atoms, 72 k-points, 576-point k-mesh for the density of states): 14 s on 16 vCPUs (AMD EPYC).", "Our DFT code, r²SCAN+SOC single point with density of states (10 atoms, 72 k-points, 576-point k-mesh for the density of states): 34 s on 16 vCPUs (AMD EPYC).", "Together these used 34 vCPU-minutes."]}}